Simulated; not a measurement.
{"formula": "In", "space_group": "I4/mmm", "property": "core-level binding energy in X-ray photoemission", "of": {"line": "In 3d5/2"}, "method": {"name": "HSE06 without the valence electrons' spin–orbit coupling, with a core electron lifted to the Fermi level on one atom in a supercell of 27 atoms, and the valence electrons relaxed (ΔSCF)", "program": "dft", "known_error": "In our tests without moments, this calculation in HSE06 put 15 measured lines of elements past Ti too low by 0.4 to 2.8 eV, so only differences between one element's crystals should be set against measurements."}, "notes": ["The energies are the calculation's own, with no measured line to set their scale. In the supercell, the DFT code's search for a lower state of the electrons was off. Satellites, vibrations and surfaces are left out."], "values": {"binding_energy_from_the_fermi_level_eV": 441.45, "counted_from": "the Fermi level"}, "structure": {"cell": {"a": 3.286, "c": 4.872}, "sites": [["In", "2a", 0, 0, 0]], "relaxed_in": "r²SCAN", "starting_structure": "a measured one from the Crystallography Open Database"}, "ground_state": {"method": "r²SCAN", "program": "dft", "energy_above_hull_meV_per_atom": 0, "magnetic_order": "none"}, "notes_on_the_results": {"notes": ["The same calculation in plain r²SCAN gives 443.80 eV. Part of that difference is the core's own, and alike in all of the element's crystals."]}, "run_times": {"this_property": ["HSE06 single point (1 atom, 2,025 k-points): 39 s on 16 vCPUs (AMD EPYC).", "HSE06 ΔSCF core-level binding energy from a ground state and a spin-polarised core-hole run (27 atoms, 75 k-points): 16 min on 32 vCPUs (AMD EPYC).", "r²SCAN single point (1 atom, 2,025 k-points): 5 s on 4 vCPUs (AMD EPYC).", "r²SCAN ΔSCF core-level binding energy from a ground state and a spin-polarised core-hole run (27 atoms, 75 k-points): 46 s on 16 vCPUs (AMD EPYC).", "Together these used 9.0 vCPU-hours."]}}